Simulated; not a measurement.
{"formula": "CeNdS3", "space_group": "Pnma", "property": "relaxed structure and formation energy", "method": {"name": "r²SCAN", "program": "our DFT code", "known_error": "On compounds of trivalent lanthanides with 4f in the core in our tests, it missed measured volumes by 1.5% and five formation enthalpies by 0.1 eV per atom on average. Its competing phases and elements may have used any of our builds. Put on one zero, their energies agreed within 0.13 meV per atom in nine of ten, but about one magnetic run in fifty ended in another state."}, "notes": ["A learned potential took the relaxation's first steps, and DFT finished it. No distortion of lower symmetry was looked for, except any that an order of spins or orbitals brings, so the crystal may be unstable against one.", "The hull is built from a list of measured and predicted phases of these elements, in the same method. Most of those were relaxed by a learned potential and then loosely by DFT, which in a few left the potential's cell as it was.", "A label such as S1 counts that element's sites, in the structure's order.", "The formation energy is relative to fcc Ce, double hcp Nd and orthorhombic S₈.", "Nd is calculated as trivalent, with its 4f electrons held in the core, so their moment and levels are left out. Its PAW file is pslibrary's, regenerated with an added f projector that was set by agreement with VASP.", "Holding 4f in the core leaves false steps in formation energy from one lanthanide to the next. The energy above the hull mostly cancels these steps. r²SCAN leaves the 4f electron of trivalent Ce at the Fermi level, which can make an insulator a metal. A partly filled 4f shell has several states in r²SCAN, and a calculation can end in one that is up to 0.1 eV per atom above the lowest. A frozen 4f shell overstates the lanthanides' contraction. In our r²SCAN tests against measured cells, insulators' volumes were typically 2% too large with Pr or Nd and 1 to 2% too small with Dy to Tm, against 0.5% too large with Y, La or Lu.", "Beside the open 4f shell of trivalent Ce, Eu or Yb, the gap in r²SCAN usually opens at the 4f levels, and was 4 to 8 times too narrow in our tests on five oxides.", "r²SCAN can choose the wrong magnetic order, or give one to a crystal that really has none.", "The moment on Ce is the spin alone, without the orbital moment, which opposes the spin and is usually larger."], "caution": "Some of these results are doubtful; see the notes after them.", "values": {"formation_energy_eV_per_atom": -2.406, "energy_above_hull_meV_per_atom": 0, "band_gap_eV": 0.14, "gap_is_direct": false, "least_direct_gap_eV": 0.15, "density_g_per_cm3": 5.23, "volume_Å3_per_atom": 24.15, "magnetic_order_without_the_4f_moments_of_Nd": "ferromagnetic", "kind_of_order_is_decided_in_this_method": false, "net_moment_without_the_4f_moments_of_Nd_μB_per_formula_unit": 1.0, "dimensions_of_bonding": 3, "is_polar": false, "nearest_neighbours_Å": {"Ce–S": 2.83, "Nd–S": 2.84}, "neighbours": {"Ce": "8 S at 2.83 to 3.18 Å", "Nd": "7 S at 2.84 to 3.02 Å", "S1": "3 Nd (2 at 2.84 and 1 at 3.02 Å) and 2 Ce at 3.07 and 3.18 Å", "S2": "4 Ce (2 at 2.83 and 2 at 3.01 Å) and 1 Nd at 2.89 Å", "S3": "3 Nd (2 at 2.88 and 1 at 2.96 Å) and 2 Ce at 2.98 Å"}, "lowest_mixture_of_other_formulas": [{"formula": "Ce2S3", "space_group": "Pnma", "share_of_atoms": 0.5, "formation_energy_eV_per_atom": -2.422, "structure_is_from": "the Materials Project"}, {"formula": "Nd2S3", "space_group": "Pnma", "share_of_atoms": 0.5, "formation_energy_eV_per_atom": -2.39, "structure_is_from": "the Materials Project"}], "energy_above_that_mixture_meV_per_atom": 0}, "structure": {"cell": {"a": 7.542, "b": 4.093, "c": 15.646}, "sites": [["Ce", "4c", 0.1424, 0.25, 0.2059], ["Nd", "4c", 0.2639, 0.25, 0.9564], ["S", "4c", 0.0117, 0.25, 0.3918], ["S", "4c", 0.1485, 0.25, 0.7805], ["S", "4c", 0.3739, 0.25, 0.5674]], "relaxed_in": "r²SCAN", "before_relaxation": {"source": "a guess, made by putting other elements into another crystal's structure, and relaxing or resizing it with learned potentials", "space_group": "Pnma", "cell": {"a": 7.551, "b": 4.075, "c": 15.582}, "sites": [["Ce", "4c", 0.139, 0.25, 0.207], ["Nd", "4c", 0.2637, 0.25, 0.9566], ["S", "4c", 0.009, 0.25, 0.3907], ["S", "4c", 0.1488, 0.25, 0.7793], ["S", "4c", 0.3742, 0.25, 0.569]]}}, "notes_on_the_results": {"notes": ["Another state ties with parallel spins, which are shown by convention.", "Through its 8 S, Ce shares faces with 4 Ce and 1 Nd, edges with 4 Nd, and corners with 4 Ce and 5 Nd. Through its 7 S, Nd shares a face with 1 Ce, edges with 4 Ce and 6 Nd, and corners with 5 Ce.", "Learned potentials relaxed some other structures of this formula and put them higher, and DFT didn't calculate them, so one may still be lower. The nearest are in space groups P2_1/m and Cmcm, and are estimated to lie about 35 and 55 meV per atom higher.", "The relaxed crystal is itself among the listed phases, one built by analogy with a form of CeDyS₃.", "The magnetic order is undecided, since the lowest states are too close to rank with confidence.", "The gap depends on the order: in r²SCAN and on the same k-points, another state, with opposed spins and no net moment, has a gap that is 0.09 eV wider.", "The band gap is indirect, from a point near k = (0.28, 0, 0) to Γ. At their nearest, the two edges' k-points lie 0.24 Å⁻¹ apart. Both edges of the gap belong to the majority spin. The least direct gap within one spin lies at Γ. Here k is in the reciprocal axes of the conventional cell."]}, "run_times": {"relaxation_and_ground_state": ["The learned potential PET-OMat, first guess at the structure, which DFT may not use (20 atoms): 7 s on 4 vCPUs (Intel Xeon).", "Our DFT code, r²SCAN single point, 5 runs (20 atoms, spin-polarised): from 2.4 min (24 k-points) to 29 min (40 k-points, light settings) on 4 vCPUs (Intel Xeon), summing to 69 min.", "Our DFT code, r²SCAN single point, 12 runs (spin-polarised): from 84 s (20 atoms, 40 k-points, light settings) to 16 min (40 atoms, 24 k-points, light settings) on 16 vCPUs (Intel Xeon), summing to 85 min.", "Our DFT code, r²SCAN single point, 2 runs (spin-polarised): 37 min (80 atoms, 30 k-points) and 49 min (40 atoms, 60 k-points) on 32 vCPUs.", "Our DFT code, r²SCAN relaxation (20 atoms, 100 k-points, spin-polarised, 8 steps): 17 min on 16 vCPUs (Intel Xeon).", "Our DFT code, r²SCAN relaxation, 2 runs (spin-polarised): 13 min (40 atoms, 60 k-points, 2 steps) and 4.3 h (80 atoms, 12 k-points, 12 steps) on 32 vCPUs.", "Our DFT code, r²SCAN single point (20 atoms, 40 k-points, light settings): 28 s on 4 vCPUs (Intel Xeon).", "Our DFT code, r²SCAN single point (40 atoms, 24 k-points, spin-polarised, light settings): 80 s on 16 vCPUs (Intel Xeon).", "Our DFT code, r²SCAN relaxation, with its SCF unconverged, 2 runs (spin-polarised): 4.9 min (40 atoms, 60 k-points) and 12 min (80 atoms, 12 k-points) on 16 vCPUs.", "Our DFT code, r²SCAN single point, with its SCF unconverged, 2 runs (spin-polarised): 14 min (40 atoms, 60 k-points) and 28 min (80 atoms, 30 k-points) on 16 vCPUs (Intel Xeon).", "Our DFT code, r²SCAN single point with band energies, 2 runs (20 atoms, 120 k-points, spin-polarised): 5.7 min (bands at 12 k-points) and 6.8 min (bands at 88 k-points) on 16 vCPUs (Intel Xeon).", "Together these used 241 vCPU-hours."]}}